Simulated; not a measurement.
{"formula": "Sr2IrPd3As4", "space_group": "P-4m2", "property": "Bader charges", "method": {"name": "r²SCAN, with Bader's analysis of the density", "program": "our DFT code", "known_error": "In our tests on over 100 crystals, our DFT code's and VASP's mean charges of an element differed by 0.01 e in the median, and by about 0.3 e at most, in perchlorates, where our DFT code's match a calculation with all the electrons."}, "notes": ["Sites are numbered by element in the order of the structure's list, and are given only where an element's atoms differ by 0.05 e or more.", "A Bader charge is not an oxidation state: in a salt it's usually smaller, and in an alloy it also counts how the atoms share the space.", "Our own script averages the atoms' charges, and gives any maximum of the density on a bond between two like atoms of a non-metal or metalloid to those atoms.", "Electrons between the atoms, as in an electride, count as an atom's unless the density has a maximum there.", "The values leave out spin–orbit coupling."], "caution": "The crystal's structure or ground state is in some doubt; see the notes after the results.", "values": {"mean_charges_e": {"Sr": 1.43, "Ir": -0.61, "Pd": -0.39, "As": -0.27}, "charges_of_unlike_sites_e": {"Pd1": -0.27, "Pd2": -0.45}, "mean_basin_volumes_Å3": {"Sr": 17.9, "Ir": 22.7, "Pd": 19.6, "As": 20.0}}, "structure": {"cell": {"a": 4.424, "c": 10.078}, "sites": [["Sr", "2g", 0, 0.5, 0.2546], ["Ir", "1a", 0, 0, 0], ["Pd", "1b", 0.5, 0.5, 0], ["Pd", "2g", 0, 0.5, 0.6249], ["As", "1c", 0.5, 0.5, 0.5], ["As", "1d", 0, 0, 0.5], ["As", "2g", 0, 0.5, 0.8755]], "relaxed_in": "r²SCAN", "starting_structure": "a calculated one from the Alexandria database"}, "ground_state": {"method": "r²SCAN", "program": "our DFT code", "energy_above_hull_meV_per_atom": 96, "magnetic_order": "ferromagnetic", "kind_of_order_is_decided_in_this_method": false}, "notes_on_the_results": {"notes": ["The remaining notes are on the crystal's structure and ground state.", "The magnetic order is undecided, since the lowest states are too close to rank with confidence. DFT often gives a metal weak moments that the real one lacks, so this one's may not be real.", "The moments vanish in a run with spin–orbit coupling, so the magnetic order that is given may exist only without it."]}, "run_times": {"this_property": ["Our DFT code, r²SCAN single point with Bader charges (10 atoms, 432 k-points, spin-polarised): 2.1 min on 4 vCPUs (AMD EPYC)."]}}